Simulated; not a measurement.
{"formula": "Ba2Ce3S8", "space_group": "C2/m", "property": "spin–orbit splittings at the band edges", "method": {"name": "r²SCAN with spin–orbit coupling", "program": "dft", "known_error": "In our tests on 11 semiconductors with no atom heavier than tellurium, r²SCAN's split-off energies were typically 5% under the measured ones (in Carrier and Wei, arXiv:cond-mat/0403409), while its gaps are usually too narrow, and its spin splittings have had only one test against measurement (Sakano et al., arXiv:1205.3005)."}, "notes": ["The bands, and so the gap, were made self-consistent with spin–orbit coupling, with no atom moved.", "The crystal has an inversion, which with time reversal keeps every level twofold, so no band's spins are split.", "Coordinates of k are in the reciprocal axes of the conventional cell.", "The remaining notes are on the crystal's structure and ground state.", "r²SCAN leaves the 4f electron of trivalent Ce at the Fermi level, which can make an insulator a metal. A partly filled 4f shell has several states in r²SCAN, and a calculation can end in one that is up to 0.1 eV per atom above the lowest.", "The gap in r²SCAN+rVV10 is typically 20 to 30% too narrow, by our tests."], "caution": "The crystal's structure or ground state is in some doubt; see the notes after the results.", "values": {"r²SCAN_gap_without_the_coupling_eV": 1.37, "r²SCAN_gap_with_the_coupling_eV": 1.27, "valence_top_at": "near k = (0, 0.5, 0.5)", "conduction_bottom_at": "Γ", "valence_spin_splitting_meV": 0, "valence_spin_splitting_coefficient_α_eV_Å": 0, "conduction_spin_splitting_meV": 0, "conduction_spin_splitting_coefficient_α_eV_Å": 0}, "structure": {"cell": {"a": 14.662, "b": 8.336, "c": 7.022, "beta": 110.22}, "sites": [["Ba", "4i", 0.2767, 0, 0.841], ["Ce", "2a", 0, 0, 0], ["Ce", "4h", 0, 0.2581, 0.5], ["S", "4i", 0.1025, 0, 0.4099], ["S", "4i", 0.386, 0, 0.5283], ["S", "8j", 0.1092, 0.2199, 0.8964]], "relaxed_in": "r²SCAN+rVV10", "starting_structure": "a calculated one from the Alexandria database"}, "ground_state": {"method": "r²SCAN+rVV10", "program": "dft", "energy_above_hull_meV_per_atom": 101, "magnetic_order": "none"}, "notes_on_the_results": {"notes": ["Without the coupling, neither edge is a threefold level that lies clear of the other bands, so no split-off energy is given.", "The remaining notes are on the crystal's structure and ground state.", "Its Ce comes out tetravalent, with no moment, which is doubtful in a compound without N, O, F or Cl: in our tests Ce was trivalent in all 30 such compounds that had a gap and a measured structure, though most of their formulas ask for that. So the real crystal, if it exists, may have moments on Ce, and then a narrower gap or none, whatever the method's usual error."]}, "run_times": {"this_property": ["r²SCAN single point (13 atoms, 30 k-points): 16 s on 4 vCPUs (Intel Xeon).", "r²SCAN single point (13 atoms, 120 k-points): 21 s on 16 vCPUs (Intel Xeon).", "r²SCAN single point with band energies, 3 runs (13 atoms, 30 k-points): from 14 s (bands at 35 k-points) to 17 s (bands at 60 k-points) on 16 vCPUs (Intel Xeon), summing to 48 s.", "r²SCAN+SOC single point with band energies (13 atoms, 30 k-points, with a search for the band edges over many further k-points): 31 s on 16 vCPUs (Intel Xeon).", "Together these used 28 vCPU-minutes."]}}